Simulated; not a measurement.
{"material": "PdBi", "structure_type": "space group P6_3/mmc", "space_group": "P6_3/mmc (194)", "method": "Plane-wave PAW DFT, on a perfect, fully ordered crystal. r²SCAN, PBEsol and RPBE each relaxed it at 0 K within its space group, and searched its primitive cell for a lower electronic or magnetic state. Each keeps its own lattice. The main method is r²SCAN, whose lattice and moments any further method takes, with no such search. Spin–orbit coupling is left out unless it's named. The linearised Boltzmann equation was solved with harmonic phonons and their couplings from density-functional perturbation theory. It leaves out thermal expansion, anharmonicity, defects, and scattering by other electrons or by spins. A mean resistivity is that of the mean conductivity. A mean free path is the Fermi surface's ρλ over the resistivity, unless it's weighted by the current.", "lab_check": "This method missed its lab check. At room temperature the main method differed from the measured phonon-limited resistivities of 10 compounds by a factor of 1.6 on average (7 too low). Studies of one compound can differ by 70%. It differed from 16 less certain values, most of which include defects' resistance, by a factor of 1.9 on average (15 too low).", "conventional_cell_by_method": {"r²SCAN": {"a_A": 4.2661, "c_A": 5.7438}, "PBEsol": {"a_A": 4.2599, "c_A": 5.6262}, "RPBE": {"a_A": 4.3555, "c_A": 5.8257}}, "primitive_cell_in_r²SCAN": {"vectors_A": [[4.2661, 0.0, 0.0], [-2.1331, 3.6946, 0.0], [0.0, 0.0, 5.7438]], "fractional_sites": [["Pd", 0.0, 0.0, 0.0], ["Pd", 0.0, 0.0, 0.5], ["Bi", 0.3333, 0.6667, 0.25], ["Bi", 0.6667, 0.3333, 0.75]]}, "by_method": {"r²SCAN": {"resistivity_uohm_cm": {"295 K": {"along a": 10.4, "along c": 13.3, "mean": 11.2}, "373 K": {"along a": 13.2, "along c": 17.0, "mean": 14.3}, "673 K": {"along a": 24.4, "along c": 31.2, "mean": 26.4}}, "at_295_K": {"mean_free_path_nm": {"along a": 9.53, "along c": 8.93}, "current_weighted_mean_free_path_nm": {"along a": 9.85, "along c": 10.2}}, "on_the_0_K_Fermi_surface": {"electron_phonon_coupling": 0.463, "transport_coupling": {"along a": 0.463, "along c": 0.497}, "log_mean_phonon_meV": 7.81, "squared_plasma_energy_eV2": {"along a": 52.7, "along c": 43.2}}}, "PBEsol": {"resistivity_uohm_cm": {"295 K": {"along a": 10.3, "along c": 13.2, "mean": 11.1}, "373 K": {"along a": 13.1, "along c": 16.9, "mean": 14.1}, "673 K": {"along a": 23.9, "along c": 30.9, "mean": 25.9}}, "at_295_K": {"mean_free_path_nm": {"along a": 9.0, "along c": 8.38}, "current_weighted_mean_free_path_nm": {"along a": 9.6, "along c": 9.81}}, "on_the_0_K_Fermi_surface": {"electron_phonon_coupling": 0.47, "transport_coupling": {"along a": 0.468, "along c": 0.491}, "log_mean_phonon_meV": 8.08, "squared_plasma_energy_eV2": {"along a": 52.6, "along c": 42.6}}}, "RPBE": {"resistivity_uohm_cm": {"295 K": {"along a": 12.3, "along c": 16.2, "mean": 13.4}, "373 K": {"along a": 15.7, "along c": 20.6, "mean": 17.0}, "673 K": {"along a": 28.6, "along c": 37.5, "mean": 31.1}}, "at_295_K": {"mean_free_path_nm": {"along a": 8.12, "along c": 7.46}, "current_weighted_mean_free_path_nm": {"along a": 8.5, "along c": 8.7}}, "on_the_0_K_Fermi_surface": {"electron_phonon_coupling": 0.505, "transport_coupling": {"along a": 0.502, "along c": 0.537}, "log_mean_phonon_meV": 7.19, "squared_plasma_energy_eV2": {"along a": 47.2, "along c": 38.2}}}, "r²SCAN with spin–orbit coupling": {"resistivity_uohm_cm": {"295 K": {"along a": 13.3, "along c": 17.0, "mean": 14.4}, "373 K": {"along a": 17.0, "along c": 21.8, "mean": 18.4}, "673 K": {"along a": 31.7, "along c": 40.3, "mean": 34.1}}, "at_295_K": {"mean_free_path_nm": {"along a": 8.73, "along c": 8.39}, "current_weighted_mean_free_path_nm": {"along a": 9.39, "along c": 9.78}}, "on_the_0_K_Fermi_surface": {"electron_phonon_coupling": 0.433, "transport_coupling": {"along a": 0.425, "along c": 0.458}, "log_mean_phonon_meV": 8.22, "squared_plasma_energy_eV2": {"along a": 37.8, "along c": 31.4}}}}, "mean_resistivity_at_295_K": {"range_across_methods_as_percent_of_their_mean": 26.0, "over_copper's_in_the_same_functional": {"r²SCAN": 6.75, "PBEsol": 6.86, "RPBE": 7.18, "r²SCAN with spin–orbit coupling": 8.66}}, "convergence_in_r²SCAN_at_295_K": {"meshes": {"electrons": [16, 16, 12], "phonons": [4, 4, 3], "scattering": [16, 16, 12]}, "compared_with": "only a scattering mesh of half the divisions", "largest_change_of_the_resistivity_along_an_axis_percent": -0.3}, "run_times": ["r²SCAN relaxation of the crystal, with a search for lower electronic states, in the DFT code (4 atoms): 26 s on 32 vCPUs (AMD EPYC).", "PBEsol relaxation of the crystal, with a search for lower electronic states, in the DFT code (4 atoms): 49 s on 32 vCPUs (Intel Xeon).", "RPBE relaxation of the crystal, with a search for lower electronic states, in the DFT code (4 atoms): 94 s on 32 vCPUs (Intel Xeon).", "r²SCAN phonons and phonon-limited resistivity, in the DFT code, 2 runs (4 atoms): 60 to 65 s each on one H100.", "PBEsol phonons and phonon-limited resistivity, in the DFT code (4 atoms): 554 s on 32 vCPUs (AMD EPYC 9755).", "RPBE phonons and phonon-limited resistivity, in the DFT code, 2 runs (4 atoms): 58 to 59 s each on one H100.", "r²SCAN with spin–orbit coupling phonons and phonon-limited resistivity, in the DFT code, 2 runs (4 atoms): 128 to 171 s each on one H100.", "PBEsol phonons and phonon-limited resistivity, in the DFT code (4 atoms): 44 s on one H100."]}